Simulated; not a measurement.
{"formula": "Y2ZrS5", "space_group": "Pnma", "property": "surface energy and band edges", "of": {"face": "(0 0 1)", "termination": "S, with 3 S at 0.21 Å beneath it as cut"}, "method": {"name": "r²SCAN on a slab, with HSE06 for the band edges that are marked so", "program": "dft", "known_error": "In our tests on ten faces, ionisation energies were on average 0.4 eV off in HSE06 and 0.8 in r²SCAN, and up to 1.1 and 1.7 too low (MgO), and seven faces' affinities 0.3 and 0.4 eV off on average, and up to 0.9 and 1.2; the surface energy is untested."}, "notes": ["The cut breaks 13.3 Y–S (2.81 to 2.99 Å) and 2.2 Zr–S (2.70 Å) bonds per nm², for the two new faces together.", "The slab is bare and stoichiometric. A learned potential (PET-OMat) chose its cut and starting positions, from which r²SCAN relaxed it, with its middle held. A reconstruction may have been missed.", "The remaining notes are on the crystal's structure and ground state.", "The gap in r²SCAN is typically 20 to 30% too narrow, by our tests."], "structure": {"cell": {"a": 11.599, "b": 7.752, "c": 7.267}, "sites": [["Y", "8d", 0.1791, 0.0026, 0.0201], ["Zr", "4c", 0.494, 0.25, 0.0774], ["S", "4c", 0.208, 0.25, 0.3084], ["S", "4c", 0.3186, 0.25, 0.8305], ["S", "4c", 0.497, 0.25, 0.4487], ["S", "8d", 0.0949, 0.0366, 0.6597]], "relaxed_in": "r²SCAN", "starting_structure": "a calculated one from the Materials Project", "slab": {"atoms": 96, "thickness_A": 21.8, "surface_cell": {"a": 7.75, "b": 11.6, "gamma": 90.0}}}, "values": {"surface_energy_J_per_m2": 0.55, "ionisation_energy_eV": 6.29, "electron_affinity_eV": 4.72, "ionisation_energy_hse06_eV": 6.64, "electron_affinity_hse06_eV": 4.59, "gap_at_face_eV": 1.57, "tensile_surface_stress_averaged_over_directions_N_per_m": 2.3, "outer_atoms_move_out_from_slab_middle_A": {"S": 0.05}}, "ground_state": {"method": "r²SCAN", "program": "dft", "energy_above_hull_meV_per_atom": 0, "magnetic_order": "none"}, "run_times": {"this_property": ["The learned potential PET-OMat, first guess at the structure, which DFT may not use (32 atoms): 7 s on 4 vCPUs (AMD EPYC).", "The learned potential PET-OMat, screening and relaxations of candidate slabs, 4 runs: from 59 s (at most 128 atoms, 1 face) to 5.9 min (at most 128 atoms, 13 faces) on 16 vCPUs, summing to 12 min.", "r²SCAN relaxation in a fixed cell, 6 runs (cell with vacuum): from 12 s (32 atoms, 9 k-points, 4 steps) to 95 s (96 atoms, 6 k-points, 6 steps) on 16 vCPUs (AMD EPYC), summing to 5.8 min.", "r²SCAN single point, 7 runs (cell with vacuum): from 11 s (64 atoms, 2 k-points) to 38 s (96 atoms, 6 k-points) on 16 vCPUs (AMD EPYC), summing to 2.8 min.", "r²SCAN single point, 4 runs (32 atoms): from 22 s (3×3×3 k-mesh) to 33 s (9 k-points, cell with vacuum) on 4 vCPUs (AMD EPYC), summing to 1.8 min.", "r²SCAN single point with band energies, 3 runs (cell with vacuum): from 56 s (64 atoms, 9 k-points, bands at 16 k-points) to 99 s (96 atoms, 6 k-points, bands at 14 k-points) on 16 vCPUs (AMD EPYC), summing to 4.0 min.", "r²SCAN single point with band energies, 2 runs (32 atoms, 18 k-points, bands at 1 k-point): 24 s each on 4 vCPUs (AMD EPYC).", "HSE06 single point with band energies (32 atoms, 18 k-points, bands at 2 k-points): 27 s on 32 vCPUs (AMD EPYC).", "HSE06 single point, 2 runs (64 atoms, cell with vacuum): 1.8 min (4 k-points) and 2.1 min (2 k-points) on 16 vCPUs (AMD EPYC).", "Together these used 8.1 vCPU-hours.", "These runs were for 3 cuts of its faces together."]}}